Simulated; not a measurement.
{"material": "amorphous SiO₂/largely crystalline HfO₂ with an oxide layer of 50% B and 50% Dy", "family": "dipole layers between amorphous silica and largely crystalline hafnia", "design": {"dopant": "B", "codopant": "Dy", "share": 50}, "added_cations_1e14_per_cm2": {"B": 3.63, "Dy": 3.63}, "method": "Learned potentials made this structure. NEP89 quenched the two films, and PET-MAD relaxed them, and then, with every mass set to 25 u, melted the middle of the stack at 5000 K, held it at 3200 K for 4.5 ps, cooled it to 1400 K in 9 ps and then to 100 K, and relaxed it. r²SCAN in our DFT code at 500 eV (PAW, Γ point, dipole correction) then relaxed it for up to 12 steps, towards 0.12 eV/Å. Atoms tagged 0 stayed where the potentials put them, and those tagged 2 moved as one body. The undoped stacks' and crystalline oxides' values were calculated beforehand in our DFT code, with the same PAW files. A threshold shift is the vacuum step of a blank, which is the same stack with a layer of HfO₂, less this stack's. The learned potential is poor for open 4f shells, so it melted Y in place of Dy, and only the DFT relaxation tells the two apart. There Dy is trivalent, with its 4f electrons held in the core, so their levels are left out of the gap.", "check_against_measurements": "This method missed its check: for six elements, differences between mean shifts were 0.32 V off, where 0.25 was allowed and predicting no change gives 0.44. That supports a large change's direction, and not its size. The other quantities are unchecked. No measured shift was compared for B. Measured with Dy alone, in other stacks: about −0.25 V from a 1 nm cap, of which an unknown share reached the interface (Van Elshocht et al., Journal of Vacuum Science and Technology B 27, 209, 2009).", "limits": "There is no silicon channel, gate metal or fixed charge, and the layer was put at the interface by hand. The potentials have no explicit long-range electrostatics. PET-MAD's energies favour large dipoles more than r²SCAN's do, so it probably exaggerates differences between layers. The slab's free faces can set its gap. The melt's height is fixed by an assumed volume for each oxide, which the added thickness mostly repeats.", "note": "This is one small glass. Its step scatters from glass to glass by 0.6 to 1.2 V, depending on the layer, so only the mean of many is a prediction. A state's shares are as our DFT code divides it among the atoms, and another division would give other shares.", "caution": "Some of these results are doubtful; see the notes after them.", "zero_of_the_shifts": "The blank only adds HfO₂ to HfO₂, which should shift nothing, yet its vacuum step lies 0.26 ± 0.05 V from that of the stack with no layer, for an unknown cause. So the zero of these shifts is unsure by about that much, and those from the blank were mostly more negative than the measured ones.", "threshold_shift_of_all_cells_V": {"mean": -0.361, "standard_error": 0.077, "cells": 128, "mean_from_the_stack_with_no_layer": -0.097}, "r2SCAN": {"vacuum_step_hafnia_less_silica_eV": -0.988, "slab_gap_eV": 3.976, "highest_filled_state_shares": {"O": 0.93, "Si": 0.04, "Hf": 0.01, "B": 0.0, "Dy": 0.02}, "lowest_empty_state_shares": {"O": 0.42, "Si": 0.0, "Hf": 0.56, "B": 0.01, "Dy": 0.01}, "threshold_shift_V": -0.407, "largest_force_left_eV_per_angstrom": 0.108, "dopants": {"B": {"effective_coordination_number": 2.95, "oxygen_bond_angstrom": 1.365, "share_of_its_oxygens_on_Si": 0.45, "share_of_its_oxygens_on_Hf": 0.45}, "Dy": {"effective_coordination_number": 5.41, "oxygen_bond_angstrom": 2.268, "share_of_its_oxygens_on_Si": 0.47, "share_of_its_oxygens_on_Hf": 0.53}}, "Si_O_Si_bridges": 41, "oxygens_on_one_Si": 14, "O_O_bonds": 0}, "structure_from_the_learned_potentials": {"cell_angstrom": [10.5, 10.5, 29.0], "elements": "O O Si O Si O O O O O Si Si O O O O O O O Si O O Si O O O O O Si O O O O Si O Si O Si O O Si O O O Si O O O Si O Si Si Si Si Si O O O O O O O O O Si Si Si Si O Si O Si O O O Hf O O O O O O O Hf Hf O O O O O Hf Hf O O O O O O Hf Hf O O Hf O Hf O O Hf Hf O Hf Hf O O Hf O Hf O O Hf O O O O O O Hf O Hf O O Hf O O O Hf O Hf Hf O O Hf Hf O O B O Dy O O O B Dy O O Dy B Dy O B O O O O", "tags": "11101100100001111100010011001010101110101001101101000000001100000111111121221212111222211121221111211111122112211222122221212222112211121122211211111111111111111111", "positions_angstrom": [[0.681, 3.41, 11.806], [10.248, 4.191, 9.439], [1.274, 0.652, 9.297], [2.556, 7.418, 8.738], [1.7, 2.159, 11.954], [5.518, 7.078, 14.573], [2.048, 0.667, 7.911], [3.734, 3.728, 5.978], [1.432, 9.635, 9.825], [0.396, 8.59, 7.694], [4.088, 7.032, 8.388], [5.14, 9.681, 6.859], [4.251, 5.845, 7.301], [4.056, 9.199, 14.673], [2.968, 6.228, 12.088], [4.376, 1.805, 17.1], [0.162, 7.448, 10.045], [8.891, 4.609, 11.724], [7.866, 5.01, 7.589], [4.957, 4.532, 6.662], [5.914, 10.472, 8.061], [8.094, 0.04, 9.515], [1.022, 4.642, 8.552], [4.654, 8.32, 7.598], [8.493, 8.078, 11.574], [6.382, 8.719, 10.132], [7.579, 8.41, 7.889], [7.849, 2.363, 8.328], [5.576, 8.659, 14.241], [9.134, 9.117, 5.817], [1.926, 1.586, 10.459], [1.551, 3.405, 7.64], [7.008, 4.28, 9.949], [1.189, 8.236, 9.042], [0.071, 6.627, 15.34], [10.097, 7.776, 11.553], [0.557, 8.669, 12.441], [7.139, 3.821, 8.408], [4.557, 4.503, 11.095], [9.204, 5.132, 5.446], [9.848, 3.622, 10.908], [6.347, 9.361, 5.784], [3.873, 10.435, 6.186], [2.232, 5.02, 9.651], [6.857, 7.969, 11.491], [7.524, 7.031, 5.702], [6.35, 4.098, 12.689], [10.296, 1.138, 8.844], [2.306, 0.413, 6.328], [3.045, 2.703, 12.737], [7.704, 5.474, 6.04], [7.001, 9.549, 8.884], [0.225, 5.644, 5.833], [2.143, 3.384, 6.098], [7.676, 8.526, 6.264], [5.615, 3.677, 7.879], [6.231, 4.824, 5.634], [2.024, 1.841, 5.594], [4.504, 6.56, 9.841], [9.001, 2.255, 10.725], [0.423, 7.21, 5.377], [0.58, 5.734, 7.427], [1.295, 9.807, 5.662], [1.266, 4.502, 5.269], [0.193, 8.676, 6.102], [3.418, 5.6, 10.663], [6.219, 4.768, 11.264], [8.793, 1.469, 9.325], [6.077, 8.771, 12.696], [7.101, 9.636, 16.728], [6.591, 0.517, 17.474], [3.241, 8.854, 16.089], [9.24, 6.68, 21.897], [0.383, 5.817, 20.098], [7.491, 9.432, 23.67], [5.744, 8.144, 23.29], [4.47, 2.664, 19.72], [2.245, 4.16, 21.707], [9.391, 4.121, 18.404], [3.995, 1.75, 23.729], [7.709, 2.774, 15.962], [3.269, 10.15, 17.165], [0.359, 0.665, 15.187], [9.247, 2.901, 23.295], [0.492, 0.316, 22.196], [5.749, 4.152, 21.71], [0.496, 1.75, 23.724], [6.575, 8.374, 17.527], [8.188, 6.066, 17.036], [0.678, 2.755, 20.111], [9.242, 8.145, 23.289], [1.186, 5.164, 16.238], [3.988, 9.434, 23.664], [7.492, 6.992, 23.717], [9.339, 1.263, 18.58], [0.525, 0.039, 20.211], [3.847, 5.295, 19.998], [3.793, 7.535, 16.803], [7.492, 5.561, 22.19], [9.34, 9.883, 19.393], [7.495, 0.081, 20.087], [7.054, 2.7, 19.56], [9.075, 6.038, 18.933], [0.774, 6.643, 17.701], [2.264, 9.955, 19.357], [3.99, 6.994, 23.716], [3.993, 4.189, 23.662], [2.128, 6.3, 19.262], [2.487, 3.186, 19.562], [0.488, 9.435, 23.661], [3.991, 5.563, 22.19], [8.404, 4.731, 15.583], [2.726, 8.094, 19.314], [7.497, 1.748, 23.731], [3.993, 0.316, 22.202], [0.494, 4.191, 23.658], [10.433, 8.295, 16.723], [5.746, 9.402, 21.712], [2.243, 6.682, 21.892], [5.747, 2.898, 23.297], [2.246, 1.43, 21.908], [8.571, 5.549, 13.844], [5.742, 6.676, 21.9], [2.492, 1.609, 14.81], [2.24, 9.406, 21.706], [9.245, 4.155, 21.707], [2.246, 2.902, 23.293], [5.746, 1.427, 21.915], [5.86, 1.003, 19.317], [4.116, 0.135, 19.985], [9.243, 1.431, 21.911], [7.494, 0.313, 22.203], [8.767, 9.728, 16.658], [7.424, 5.526, 19.98], [2.169, 4.494, 18.061], [2.242, 8.146, 23.286], [10.266, 3.792, 15.802], [5.727, 4.259, 19.631], [0.492, 5.565, 22.185], [7.497, 4.188, 23.665], [9.237, 9.406, 21.71], [9.254, 2.835, 19.824], [5.73, 3.045, 16.206], [0.493, 6.995, 23.712], [9.238, 8.022, 18.701], [3.321, 2.396, 14.062], [2.362, 1.461, 18.315], [4.662, 5.093, 13.622], [6.27, 4.796, 15.347], [0.675, 9.575, 17.994], [1.696, 8.616, 15.597], [3.322, 1.046, 17.402], [5.753, 6.573, 16.743], [10.296, 6.332, 12.407], [5.471, 4.438, 17.668], [1.565, 7.199, 13.677], [9.233, 5.49, 12.696], [9.516, 1.609, 16.475], [4.419, 2.998, 14.622], [1.272, 1.072, 14.321], [1.07, 1.066, 12.959], [2.55, 5.399, 14.865], [6.465, 6.395, 11.539], [6.594, 9.546, 15.162]]}, "structure_after_r2SCAN": {"cell_angstrom": [10.5, 10.5, 29.0], "elements": "O O Si O Si O O O O O Si Si O O O O O O O Si O O Si O O O O O Si O O O O Si O Si O Si O O Si O O O Si O O O Si O Si Si Si Si Si O O O O O O O O O Si Si Si Si O Si O Si O O O Hf O O O O O O O Hf Hf O O O O O Hf Hf O O O O O O Hf Hf O O Hf O Hf O O Hf Hf O Hf Hf O O Hf O Hf O O Hf O O O O O O Hf O Hf O O Hf O O O Hf O Hf Hf O O Hf Hf O O B O Dy O O O B Dy O O Dy B Dy O B O O O O", "tags": "11101100100001111100010011001010101110101001101101000000001100000111111121221212111222211121221111211111122112211222122221212222112211121122211211111111111111111111", "positions_angstrom": [[0.664, 3.418, 11.839], [10.254, 4.203, 9.451], [1.218, 0.638, 9.257], [2.556, 7.418, 8.738], [1.59, 2.093, 11.939], [5.584, 6.616, 14.503], [2.048, 0.667, 7.911], [3.734, 3.728, 5.978], [1.391, 9.639, 9.824], [0.396, 8.59, 7.694], [4.088, 7.032, 8.388], [5.14, 9.681, 6.859], [4.251, 5.845, 7.301], [4.095, 8.704, 14.648], [2.991, 6.031, 12.098], [4.4, 1.188, 16.859], [0.193, 7.413, 10.051], [8.843, 4.521, 11.732], [7.866, 5.01, 7.589], [4.957, 4.532, 6.662], [5.914, 10.472, 8.061], [8.08, 0.039, 9.525], [1.022, 4.642, 8.552], [4.654, 8.32, 7.598], [8.544, 8.08, 11.564], [6.409, 8.698, 10.138], [7.579, 8.41, 7.889], [7.849, 2.363, 8.328], [5.625, 8.206, 14.228], [9.134, 9.117, 5.817], [1.803, 1.6, 10.419], [1.551, 3.405, 7.64], [7.06, 4.208, 9.943], [1.189, 8.236, 9.042], [0.171, 6.116, 15.278], [10.134, 7.711, 11.572], [0.661, 8.482, 12.495], [7.139, 3.821, 8.408], [4.62, 4.435, 11.058], [9.204, 5.132, 5.446], [9.851, 3.602, 10.904], [6.347, 9.361, 5.784], [3.873, 10.435, 6.186], [2.259, 4.986, 9.626], [6.918, 7.886, 11.451], [7.524, 7.031, 5.702], [6.406, 3.944, 12.633], [10.255, 1.094, 8.734], [2.306, 0.413, 6.328], [2.987, 2.507, 12.695], [7.704, 5.474, 6.04], [7.001, 9.549, 8.884], [0.225, 5.644, 5.833], [2.143, 3.384, 6.098], [7.676, 8.526, 6.264], [5.615, 3.677, 7.879], [6.231, 4.824, 5.634], [2.024, 1.841, 5.594], [4.5, 6.539, 9.843], [9.07, 2.204, 10.698], [0.423, 7.21, 5.377], [0.58, 5.734, 7.427], [1.295, 9.807, 5.662], [1.266, 4.502, 5.269], [0.193, 8.676, 6.102], [3.459, 5.518, 10.64], [6.289, 4.698, 11.253], [8.79, 1.453, 9.295], [6.086, 8.518, 12.705], [7.198, 9.037, 16.727], [6.688, -0.105, 17.51], [3.289, 8.288, 16.035], [9.408, 5.921, 21.861], [0.53, 5.09, 20.049], [7.658, 8.674, 23.635], [5.911, 7.385, 23.255], [4.644, 1.956, 19.622], [2.413, 3.401, 21.672], [9.555, 3.362, 18.327], [4.162, 0.991, 23.694], [7.673, 2.227, 15.824], [3.397, 9.509, 17.165], [0.313, 0.323, 15.108], [9.414, 2.143, 23.259], [0.66, -0.443, 22.161], [5.916, 3.393, 21.675], [0.664, 0.991, 23.688], [6.668, 7.746, 17.48], [8.267, 5.342, 16.982], [0.868, 2.061, 20.064], [9.409, 7.386, 23.254], [1.207, 4.576, 16.121], [4.156, 8.676, 23.629], [7.66, 6.234, 23.682], [9.494, 0.565, 18.554], [0.686, -0.682, 20.181], [3.961, 4.547, 19.941], [3.819, 6.93, 16.692], [7.66, 4.802, 22.155], [9.503, 9.179, 19.35], [7.675, -0.634, 20.072], [7.226, 2.012, 19.552], [9.232, 5.308, 18.837], [0.834, 5.964, 17.655], [2.425, 9.261, 19.318], [4.157, 6.236, 23.681], [4.16, 3.431, 23.627], [2.242, 5.597, 19.176], [2.661, 2.538, 19.474], [0.656, 8.677, 23.626], [4.158, 4.804, 22.155], [8.344, 4.212, 15.383], [2.848, 7.388, 19.24], [7.664, 0.989, 23.696], [4.161, -0.443, 22.167], [0.662, 3.432, 23.623], [10.49, 7.67, 16.71], [5.914, 8.644, 21.677], [2.411, 5.924, 21.857], [5.914, 2.14, 23.262], [2.413, 0.672, 21.873], [8.531, 5.433, 13.87], [5.91, 5.918, 21.865], [2.443, 1.248, 14.681], [2.408, 8.647, 21.671], [9.412, 3.396, 21.672], [2.413, 2.143, 23.257], [5.913, 0.668, 21.88], [6.031, 0.311, 19.37], [4.269, -0.579, 19.969], [9.411, 0.672, 21.875], [7.662, -0.445, 22.168], [8.859, 9.103, 16.664], [7.614, 4.793, 19.939], [2.274, 3.831, 17.942], [2.409, 7.388, 23.251], [10.21, 3.301, 15.635], [5.905, 3.562, 19.582], [0.659, 4.806, 22.15], [7.665, 3.43, 23.63], [9.404, 8.647, 21.675], [9.448, 2.124, 19.803], [5.718, 2.521, 16.108], [0.661, 6.236, 23.677], [9.337, 7.312, 18.641], [3.284, 2.054, 13.978], [2.521, 0.811, 18.292], [4.598, 4.687, 13.564], [6.233, 4.294, 15.272], [0.804, 8.883, 17.986], [1.736, 8.13, 15.565], [3.432, 0.412, 17.336], [5.774, 6.001, 16.696], [10.225, 6.243, 12.399], [5.573, 3.838, 17.642], [1.569, 6.858, 13.646], [9.163, 5.406, 12.705], [9.502, 1.192, 16.484], [4.433, 2.565, 14.504], [1.172, 0.809, 14.228], [0.88, 1.004, 12.891], [2.563, 4.876, 14.771], [6.607, 6.302, 11.423], [6.653, 9.043, 15.181]]}, "notes_on_the_results": {"known_limit": "Where our DFT code holds a lanthanide's 4f shell in the core, it uses pslibrary's PAW files with an added f projector. That projector was set by agreement with VASP, so a repeat in VASP isn't wholly independent. "}, "run_times": ["melt and quench of 2 cells with the learned potential PET-MAD, 64 runs (164 atoms): 2,063 to 5,415 s each on 4 vCPUs (AMD EPYC, Intel Xeon).", "r²SCAN relaxation in our DFT code, 128 runs (164 atoms): 121 to 945 s each on 16 vCPUs (AMD EPYC, Intel Xeon).", "HSE06 single point in our DFT code, 4 runs (164 atoms): 488 to 1,310 s each on 16 vCPUs (AMD EPYC, Intel Xeon)."]}